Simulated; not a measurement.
{"formula": "MgCN2", "space_group": "I-42d", "property": "lattice thermal conductivity", "of": {"temperature_K": 600}, "method": {"name": "the phonons' Boltzmann equation with three-phonon, four-phonon and isotope scattering, and wave-like tunnelling between branches, on forces from r²SCAN", "program": "The DFT code, phono3py 4.13 and FourPhonon 1.3, with our own scripts for the force constants", "known_error": "In our tests near 300 K, some in PBEsol, crystals that were too anharmonic for this method or had imaginary modes came out at 0.3 to 4 times the measured value."}, "notes": ["The crystal is taken as perfectly ordered, and any mixing of its elements on one kind of site, as in a solid solution, would usually lower the conductivity, and greatly if their masses differ widely.", "Wavevectors q are in the reciprocal axes of the conventional cell.", "The remaining notes are on the crystal's structure and ground state.", "The gap in r²SCAN is typically 20 to 30% too narrow, by our tests."], "caution": "Some of these results are doubtful; see the notes after them.", "values": {"conductivity_W_per_m_K": null}, "structure": {"cell": {"a": 8.897, "c": 5.576}, "sites": [["Mg", "8d", 0.0502, 0.25, 0.125], ["C", "8d", 0.5662, 0.25, 0.125], ["N", "16e", 0.0687, 0.6939, 0.4248]], "relaxed_in": "r²SCAN", "starting_structure": "a guess, made by putting other elements into another crystal's structure, and relaxing or resizing it with learned potentials"}, "ground_state": {"method": "r²SCAN", "program": "dft", "energy_above_hull_meV_per_atom": 94, "magnetic_order": "none"}, "notes_on_the_results": {"notes": ["The conductivity isn't settled, since the calculation gives its phonons a mean width of 9.8% of their frequencies, which is too wide for the method, whose limit is 8%. That width may be the method's error, since the crystal has stiff bonds, with phonons up to 2243 cm⁻¹, and where such bonds swing, as in a molecular ion, this method can overstate four-phonon scattering. Without four-phonon scattering, whose calculated rates are unsure once they are so high, the mean width would be 3.4%. The fitted force constants give no imaginary phonon.", "The solution itself came to 2.13 W/(m K), as a mean over directions. That and the figures below may be far off, and count as no values. In our tests, crystals that were too anharmonic mostly came out at 0.4 to 0.9 times their measured conductivities, but CuI at 4 times. The force constants were fitted to the forces in 86 randomly displaced supercells, with Born charges found by perturbation theory with r²SCAN.", "By direction, the solution came to 1.63 W/(m K) in the plane of a and b, and 3.13 along c.", "The heat capacity is 2.46 MJ/(m³ K). In displacements as large as classical thermal motion's, the cubic forces are 23% of the harmonic ones. The strongest bonds set that figure, which says little of a loosely held atom. Over all the modes, most of which carry little heat, the phonons' widths are on average 9.8% of their frequencies, and would be 3.4% without four-phonon scattering. Four-phonon collisions make 50% of the scattering of those that carry the heat.", "Half of the heat is carried by phonons below 71 cm⁻¹, and nine tenths below 318, in a spectrum that reaches 2243 and whose widest gap runs from 1356 to 2087. Half is carried by free paths of over 5.6 nm, in modes that hold 0.89% of the heat capacity. Half is carried by phonons that are faster than 2.9 km/s, and half by those that live longer than 1.8 ps. These medians follow whichever modes still carry the heat, so more scattering can raise them.", "By frequency, in steps of 50 cm⁻¹ from zero, the shares of the heat are 37, 25, 6, 7, 6, 6, 5 and 3%, with 4% above 400. By branch, counted from the lowest at each wavevector, the first 6 carry 17, 23, 21, 2, 1 and 1%, and the other 42 together 34%.", "These are the 8 modes with the largest shares of the heat on this mesh of 450 wavevectors, each with its number of equivalent wavevectors, its frequency, speed and lifetime, and their joint share: branch 3 at q = (1/5, 0, 0), ×4, 42 cm⁻¹, 5.5 km/s, 8.2 ps, 7.1%; branch 3 at q = (1/5, 0, 1/9), ×8, 79 cm⁻¹, 7.7 km/s, 1.9 ps, 5.1%; branch 2 at q = (1/5, 0, 0), ×4, 24 cm⁻¹, 3.1 km/s, 18 ps, 5.1%; branch 2 at q = (1/5, 0, 1/9), ×8, 30 cm⁻¹, 3.0 km/s, 8.8 ps, 3.7%; branch 1 at q = (1/5, 1/5, 0), ×4, 27 cm⁻¹, 2.5 km/s, 16 ps, 2.5%; branch 3 at q = (0, 0, 1/9), ×2, 68 cm⁻¹, 8.9 km/s, 2.5 ps, 2.4%; branch 2 at q = (1/5, 1/5, 1/9), ×8, 35 cm⁻¹, 2.9 km/s, 6.7 ps, 2.4%; branch 1 at q = (1/5, 0, 0), ×4, 18 cm⁻¹, 2.5 km/s, 12 ps, 2.2%. The modes nearest Γ also stand for the longer waves that the mesh misses, so their shares, and those of the lowest frequencies, depend on the mesh. The four-phonon rates are sampled at random, so the lifetime and share of a mode that is scattered mostly that way can be far off.", "It would be 90% higher without four-phonon scattering, the same with one isotope of each element, and 1% higher by relaxation times. Tunnelling between modes gives 47% of it, or 1.0 W/(m K), which is left out of the shares of the heat above. Our own correction for the longest sound waves, which phono3py's mesh samples poorly, gives 8% of the conductivity. In grains of 100 nm, whose walls scatter every phonon, it is 1.98 W/(m K), or 93% as much. That includes 1.0 W/(m K) of tunnelling, which was calculated again with the walls' scattering added to the modes' widths. Of the heat in those grains, tunnelling aside, half is carried below 79 cm⁻¹ and nine tenths below 330, and the lowest three branches carry 56%. With tunnelling, the conductivity within such a grain is 1.46 W/(m K) along a, 1.46 along b and 3.02 along c. Tunnelling isn't calculated again for the mean values without four-phonon scattering and with one isotope of each element, but is held at 1.0 W/(m K).", "By the fitted force constants, the lowest optical mode at Γ is 85 cm⁻¹, moving the atoms mostly perpendicular to c, with 52% of its kinetic energy on Mg, 36% on N and 13% on C; and the lowest mode of the waves that double the cell, at q = (1/2, 1/2, 0), is 65 cm⁻¹, moving the atoms mostly perpendicular to c, with 42% of its kinetic energy on Mg, 41% on N and 17% on C. A mode can be low because its atoms are heavy, so these shares needn't show which atom is held most loosely.", "At 600 K its phonons are strongly damped. Heat then also shifts their frequencies, which is left out, and can change the value by a third or more. The widths and the four-phonon share may be too high, and the conductivity too low, since the crystal has stiff bonds, with phonons up to 2243 cm⁻¹, and where such bonds swing, as in a molecular ion, this method can overstate four-phonon scattering.", "A separate calculation of its harmonic spectrum, by frozen waves, found no imaginary mode at its own wavevectors.", "The remaining notes are on the crystal's structure and ground state.", "The crystal lies 94 meV per atom above another structure of this formula, one from the Materials Project in space group R-3m."]}, "run_times": {"this_property": ["Drawing of randomly displaced supercells: 1 s on 4 vCPUs (AMD EPYC).", "r²SCAN single point, 34 runs: from 13 s (64 atoms, 4 k-points) to 25 s (48 atoms, 2×2×2 k-mesh) on 4 vCPUs (Intel Xeon), summing to 10 min.", "r²SCAN single point, 56 runs: from 5 s (64 atoms, 2×2×2 k-mesh) to 21 s (80 atoms, 2×2×2 k-mesh) on 16 vCPUs (Intel Xeon), summing to 8.5 min.", "r²SCAN DFPT permittivity and Born charges with their ground state (16 atoms, 45 k-points, further k-points of its own for the field's response): 5 s on 16 vCPUs (Intel Xeon).", "phono3py and FourPhonon, phonon Boltzmann transport with three-phonon scattering and randomly sampled four-phonon processes, after a fit of force constants to given forces (16 atoms, 450 three-phonon q-points): 3.3 min on 16 vCPUs (Intel Xeon).", "Together these used 3.9 vCPU-hours."]}}